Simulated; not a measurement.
{"formula": "BaZn2Sn2O7", "space_group": "I4/mmm", "property": "elastic stiffness", "method": {"name": "r²SCAN, from the stresses under strains of about 1% with the atoms relaxed, at 0 K", "program": "dft", "known_error": "In our tests of r²SCAN on semiconductors and insulators without moments, the bulk modulus was typically 6% from the measured one (167 crystals), and the shear modulus 4%, mostly too high (57)."}, "notes": ["The constants are the independent ones, in Voigt's notation, with x along a and y in the plane of a and b.", "The first three moduli are a polycrystal's, as Hill's means of Reuss's and Voigt's bounds, and they give the sound speeds and the Debye temperature. The hydrostatic bulk modulus is a single crystal's, in the limit of zero pressure. The minimum conductivity is Cahill's estimate of what vibrations alone would carry in the same solid fully disordered, at high temperature, and isn't the crystal's.", "An elastically stable crystal can still have unstable vibrations.", "The values leave out spin–orbit coupling.", "The remaining notes are on the crystal's structure and ground state.", "The gap of an oxide of Zn, Cd, In or tetravalent Sn in r²SCAN is often half the real one."], "values": {"bulk_modulus_GPa": 163, "shear_modulus_GPa": 76.8, "young_modulus_GPa": 199, "poisson_ratio": 0.3, "elastically_stable": true, "elastic_constants_GPa": {"C11": 256, "C12": 140, "C13": 111, "C33": 236, "C44": 85.0, "C66": 91.0}, "density_g_per_cm3": 6.87, "hydrostatic_bulk_modulus_GPa": 162, "bulk_modulus_bounds_GPa": [162, 163], "shear_modulus_bounds_GPa": [75.7, 77.9], "universal_anisotropy_index": 0.15, "bulk_over_shear_modulus": 2.12, "young_moduli_along_x_y_z_GPa": [165, 165, 174], "linear_compressibilities_along_x_y_z_per_TPa": [1.82, 1.82, 2.53], "longitudinal_sound_speed_km_per_s": 6.21, "transverse_sound_speed_km_per_s": 3.34, "mean_sound_speed_km_per_s": 3.73, "debye_temperature_K": 480, "minimum_lattice_thermal_conductivity_W_per_m_K": 1.3}, "structure": {"cell": {"a": 4.156, "c": 17.29}, "sites": [["Ba", "2a", 0, 0, 0], ["Zn", "4d", 0, 0.5, 0.25], ["Sn", "4e", 0, 0, 0.3831], ["O", "2b", 0, 0, 0.5], ["O", "4e", 0, 0, 0.2649], ["O", "8g", 0, 0.5, 0.1212]], "relaxed_in": "r²SCAN", "starting_structure": "a calculated one from the Alexandria database"}, "ground_state": {"method": "r²SCAN", "program": "dft", "energy_above_hull_meV_per_atom": 75, "magnetic_order": "none"}, "run_times": {"this_property": ["r²SCAN relaxation in a fixed cell for the elastic constants, 4 runs (12 atoms, 147 k-points): from 10 s to 11 s (both of those: 4 steps) on 16 vCPUs (AMD EPYC), summing to 43 s.", "r²SCAN relaxation in a fixed cell for the elastic constants (12 atoms, 147 k-points, 1 step): 9 s on 4 vCPUs (AMD EPYC).", "Together these used 12 vCPU-minutes."]}}